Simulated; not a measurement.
{"formula": "Cs2K4Zn2O5", "space_group": "C2/m", "property": "orbital make-up of the electronic states", "method": {"name": "r²SCAN, with Löwdin's projections of the states", "program": "our DFT code", "known_error": "In our tests on 61 crystals, our DFT code and VASP agreed within 0.05 eV on a centre and 1 point on a share nine times in ten, but another choice of orbitals often changes a share by 10 to 60% of itself, and typically moves a centre by 0.1 eV, or by 0.3 for an early metal's d and 0.7 for a metal's p."}, "notes": ["Our DFT code projects the states on free atoms' orbitals, made orthogonal by Löwdin's method, and our own script averages over energy, so counts and shares are approximate.", "A shell's centre is the mean energy of the middle 80% of its filled states, over all its element's atoms, and its marks are the means around their 10% and 90% points. Its count includes its share of the bonds, so a formally empty shell has one too.", "What a shell has below the lowest energy that is counted, as in the 2s bands of N, O and F, is left out, so its count can be short.", "In our tests against measurement (in arXiv:1505.05245 and arXiv:2007.11150), r²SCAN put the d states of Zn and Cd 1.6 to 3.2 eV too high.", "The shares of the highest filled and the lowest empty state are means over any states that are degenerate with them. Those within 0.3 eV can differ, since a flatter band nearby can outweigh that state.", "The empty d shell of Cs isn't projected on, so the other atoms' shares take in part of that weight.", "These states are calculated without spin–orbit coupling, which would split Cs 5p.", "The remaining notes are on the crystal's structure and ground state.", "The gap of an oxide of Zn, Cd, In or tetravalent Sn in r²SCAN is often half the real one."], "caution": "Some of these results are doubtful; see the notes after them.", "structure": {"cell": {"a": 6.947, "b": 11.492, "c": 6.847, "beta": 90.21}, "sites": [["Cs", "4i", 0.3287, 0, 0.3005], ["K", "4g", 0, 0.2316, 0], ["K", "4h", 0, 0.2245, 0.5], ["Zn", "4i", 0.2011, 0, 0.8071], ["O", "2a", 0, 0, 0], ["O", "8j", 0.2079, 0.3548, 0.2717]], "relaxed_in": "r²SCAN", "starting_structure": "a calculated one from the Open Quantum Materials Database"}, "values": {"filled_shells": {"Cs 5p": {"electrons_per_atom": 5.9, "centre_eV": -8.72, "lower_mark_eV": -9.1, "upper_mark_eV": -8.2}, "K 3p": {"electrons_per_atom": 6.0, "centre_eV": -13.01, "lower_mark_eV": -13.3, "upper_mark_eV": -12.8}, "Zn 3d": {"electrons_per_atom": 9.9, "centre_eV": -5.16, "lower_mark_eV": -5.5, "upper_mark_eV": -3.4}, "O 2p": {"electrons_per_atom": 5.4, "centre_eV": -1.22, "lower_mark_eV": -3.6, "upper_mark_eV": -0.3}}, "shares_within_0.3_eV_of_the_valence_band_top_percent": {"O 2p": 82, "Zn 3d": 13, "the rest": 5}, "shares_within_0.3_eV_of_the_conduction_band_bottom_percent": {"O 2p": 10, "Zn 3d": 2, "the rest": 88}, "shares_of_the_highest_filled_state_percent": {"O 2p": 83, "Zn 3d": 13, "the rest": 4}, "shares_of_the_lowest_empty_state_percent": {"O 2p": 7, "Zn 3d": 2, "the rest": 91}}, "ground_state": {"method": "r²SCAN", "program": "our DFT code", "energy_above_hull_meV_per_atom": 0, "magnetic_order": "none"}, "notes_on_the_results": {"notes": ["Energies are from the valence-band top, and states are counted down to −12 eV, or −17 for Cs 5p, K 3p and Zn 3d. A shell may have gaps between its marks, so its centre is a mean and needn't be a level. Weight in a distant band can pull a mark far out, and the centre too.", "The highest energy at which Cs 5p holds most of the states is −8.08 eV, and the next band begins 2.20 eV above that. The highest energy at which K 3p holds most of the states is −12.68 eV, and the next band begins 3.45 eV above that.", "The rest of the states lies in shells that aren't named, such as most elements' outer s, or in no orbital, as between the atoms. At the conduction-band bottom it is so large that the named shells are a poor description. Most metals' empty p shells aren't projected on, so their neighbours' counts and shares take in part of that weight."]}, "run_times": {"this_property": ["Our DFT code, r²SCAN single point with density of states (13 atoms, 100 k-points, 800-point k-mesh for the density of states): 19 s on 16 vCPUs (AMD EPYC)."]}}